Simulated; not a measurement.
{"formula": "ZnS", "space_group": "P3m1", "property": "band gap under pressure", "method": {"name": "r²SCAN, from cells of slightly less and more volume with the shape and atoms relaxed, at 0 K", "program": "dft", "known_error": "In our tests of r²SCAN on nine mostly stiff crystals without moments, the gap's dE/d ln V was on average 1.0 eV from the measured one and its dE/dP 7 meV per GPa, though a soft crystal's error per GPa can be many times that."}, "notes": ["The remaining notes are on the crystal's structure and ground state.", "The gap in r²SCAN is typically 20 to 30% too narrow, by our tests."], "values": {"gap_slope_with_pressure_meV_per_GPa": 58.6, "gap_slope_with_log_volume_eV": -4.6, "least_direct_gap_slope_with_log_volume_eV": -4.6, "hydrostatic_bulk_modulus_GPa": 78.6}, "measured": ["Measured on ZnS (zincblende, F-43m): bulk modulus 77 GPa.", "Measured on ZnS (phase not stated): bulk modulus 80.41 GPa (273 K).", "Measured on ZnS (zincblende, F-43m): bulk modulus 76.37 GPa.", "Measured on ZnS (β, F-43m): pressure slope of the gap 57 meV/GPa.", "Measured on ZnS (phase not stated): pressure slope of the gap 57 meV/GPa.", "Measured on ZnS (phase not stated): pressure slope of the gap 64 meV/GPa (linear coefficient)."], "structure": {"cell": {"a": 3.81, "c": 24.91}, "sites": [["Zn", "1a", 0, 0, 0], ["Zn", "1a", 0, 0, 0.2504], ["Zn", "1a", 0, 0, 0.6253], ["Zn", "1b", "1/3", "2/3", 0.1251], ["Zn", "1b", "1/3", "2/3", 0.3755], ["Zn", "1b", "1/3", "2/3", 0.7502], ["Zn", "1c", "2/3", "1/3", 0.5004], ["Zn", "1c", "2/3", "1/3", 0.8751], ["S", "1a", 0, 0, 0.0937], ["S", "1a", 0, 0, 0.3442], ["S", "1a", 0, 0, 0.719], ["S", "1b", "1/3", "2/3", 0.2189], ["S", "1b", "1/3", "2/3", 0.4691], ["S", "1b", "1/3", "2/3", 0.8439], ["S", "1c", "2/3", "1/3", 0.594], ["S", "1c", "2/3", "1/3", 0.9688]], "relaxed_in": "r²SCAN", "starting_structure": "a calculated one from the Materials Project"}, "ground_state": {"method": "r²SCAN", "program": "dft", "energy_above_hull_meV_per_atom": 0, "band_gap_eV": 2.72, "magnetic_order": "none"}, "notes_on_the_results": {"notes": ["With 2% less and more volume (steps of 0.02 in ln V), and the shape and atoms relaxed, the pressure changes by +1.64 and −1.50 GPa, which is a bulk modulus of 78.6 GPa. Each 1% of volume changes a by 0.34% and c by 0.32%.", "The r²SCAN gap changes by +93 meV when squeezed and by −92 meV when stretched, so dE/d ln V is −4.60 eV and dE/dP is 58.6 meV per GPa.", "The gap stays direct, so the least direct gap has nearly the same slope."]}, "run_times": {"this_property": ["r²SCAN relaxation in a fixed cell, 5 runs (16 atoms, 144 k-points): from 7 s (1 step) to 17 s (4 steps) on 16 vCPUs, summing to 57 s.", "r²SCAN single point with band energies, 3 runs (16 atoms, 36 k-points, bands at 26 k-points): 19 to 20 s each on 4 vCPUs (AMD EPYC), summing to 58 s.", "Together these used 19 vCPU-minutes."]}}